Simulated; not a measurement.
{"formula": "La2Ni3", "space_group": "Cmce", "property": "surface energy and work function", "of": {"face": "(0 0 1)", "terminations": ["half a plane of La, with Ni at 0.75 Å beneath it as cut", "half a plane of La, with 2 Ni at 1.23 Å beneath it as cut"]}, "method": {"name": "r²SCAN on a slab", "program": "dft", "known_error": "In our r²SCAN tests, work functions were 0.2 eV too low on average and up to 0.7 (37 faces of 16 crystals), and five elements' mean surface energies within 21% of measurement; compounds' are untested."}, "notes": ["The slab has no spin, so any moment that Ni would take up at the face is left out.", "The surface stress is rough: in our test on one face of a metal, it went from 0.8 to 1.9 N/m with the mesh and the thickness.", "The cut leaves half of one plane on each side, and a face that ends in a whole plane can have very different values.", "The cut breaks 33.5 La–Ni (2.92 to 3.54 Å), 10.5 La–La (3.32 to 3.50 Å) and 8.4 Ni–Ni (2.49 Å) bonds per nm², for the two new faces together.", "The slab's two sides differ, so its energy and stress are their means, and any pair of numbers is in the order of the terminations.", "The slab is bare and stoichiometric. A learned potential (PET-OMat) chose its cut and starting positions, from which r²SCAN relaxed it, with its middle held. A reconstruction may have been missed, and no other thickness was tried."], "caution": "Some of these results are doubtful; see the notes after them.", "structure": {"cell": {"a": 4.96, "b": 9.621, "c": 7.943}, "sites": [["La", "8f", 0, 0.1539, 0.4052], ["Ni", "4a", 0, 0, 0], ["Ni", "8e", 0.25, 0.4113, 0.25]], "relaxed_in": "r²SCAN", "starting_structure": "a measured one from the Crystallography Open Database", "slab": {"atoms": 40, "thickness_A": 15.9, "surface_cell": {"a": 4.96, "b": 9.62, "gamma": 90.0}}}, "values": {"mean_surface_energy_J_per_m2": 1.08, "work_function_eV": [2.92, 2.36], "mean_tensile_surface_stress_averaged_over_directions_N_per_m": 1.9, "outer_atoms_move_out_from_slab_middle_A": [{"La": -0.3}, {"La": -0.13}]}, "ground_state": {"method": "r²SCAN", "program": "dft", "energy_above_hull_meV_per_atom": 3, "magnetic_order": "none"}, "notes_on_the_results": {"notes": ["Relaxing moves La atoms by up to 1.1 Å, so the values are of a face that has rearranged, and may no longer end as it was cut.", "Another cut of this face gives 1.19 J/m², as the mean of its two sides.", "Another cut of this face gives 1.18 J/m²."]}, "run_times": {"this_property": ["The learned potential PET-OMat, first guess at the structure, which DFT may not use (10 atoms): 13 s on 4 vCPUs (AMD EPYC).", "The learned potential PET-OMat, screening and relaxations of candidate slabs, 3 runs (at most 112 atoms): from 62 s (1 face) to 14 min (13 faces) on 16 vCPUs, summing to 16 min.", "r²SCAN relaxation in a fixed cell, 6 runs (cell with vacuum): from 37 s (30 atoms, 40 k-points, 4 steps) to 6.3 min (60 atoms, 20 k-points, 10 steps) on 16 vCPUs (AMD EPYC), summing to 16 min.", "r²SCAN single point, 12 runs: from 22 s (10 atoms, 1,089 k-points) to 2.8 min (60 atoms, 35 k-points, cell with vacuum) on 16 vCPUs (AMD EPYC), summing to 15 min.", "Together these used 13 vCPU-hours.", "These runs were for 6 cuts of its faces together."]}}